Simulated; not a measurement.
{"what": "The passage of one Cd atom through monolayer 1H-MoTe₂ with two Te vacancies, one in each face and as close as they can be.", "series": ["Metals through monolayer 1H-MoTe₂ with two Te vacancies, one in each face and as close as they can be (the metal changes)", "Cd through openings in monolayer 1H-MoTe₂ (the opening changes)", "Cd through sheets with two chalcogen vacancies, one in each face and as close as they can be (the sheet changes)"], "method": "Plane-wave PAW DFT in our DFT code, with a smooth cutoff about 450 eV, Gaussian smearing of 0.01 eV, a dipole correction and a search for lower electronic states at each minimum and top. Structures, and every value that names no other method, are from r²SCAN+rVV10 on Γ alone, at its own lattice constant. The values of HSE06+rVV10, rev-vdW-DF2, RPBE are single points at those structures, and not their own minima or saddles. HSE06's rVV10 has our DFT code's own fitted damping. RPBE has no dispersion. Each value under energies includes the change that r²SCAN+rVV10 gave on a Γ-centred 3×3 k-mesh. The periodic cell is neutral, with one guest, and the sheet free-standing, with no substrate, metal film or field. Energies are static, with no zero-point or thermal terms, and with collinear spin and no spin–orbit coupling.", "search": "The learned potential PET-MAD-S 1.6 proposed the structures: it dropped the atom on up to ten spots of each face (or of one, where they're alike) and put it at 16 random places in the sheet, all within 2.6 Å of the defect's middle, and relaxed 14 ways through, of which 1 had its minima relaxed in DFT. The minima and tops given here were then relaxed in r²SCAN+rVV10, with every atom free and the cell fixed, the tops by a climbing elastic band. The atom was also dropped into the widest channel in r²SCAN+rVV10 itself. The path is the lowest over all those hops, which may be joined through copies by symmetry. Hops that looked far lower than the highest weren't climbed. No search was made for a path on which one of the sheet's atoms goes on in the guest's place, so a lower route may exist.", "lab_check": "The barriers are unchecked, as we found no measured one for a metal's passage through a known opening. Against related measurements, mostly on supported sheets or bulk crystals, r²SCAN+rVV10 missed two of our marks. Taking a top under the free atom's energy plus 0.3 eV as passable, it gave 4 of 5 reported outcomes (3 of them inferred with DFT's help), but not the only one that was blocked, Au at bilayer silica. For K on graphene it gave a binding 46% (0.46 eV) stronger, and a height just over 7% lower, than those on graphite, against marks of 25% and 7%. It met our marks on 6 bond lengths in graphene's holes (1.2% off on average; 4 are EXAFS fits of N-doped carbon powders) and on adatoms' sites and magnetism (5 of 6 right, but not Co's site).", "known_errors": "The search can miss a lower path or minimum. A second one, with other random starts and twice the effort, moved 5 of 58 random cases' barriers by over 0.1 eV: one down by 0.4 eV (53%), and four up by 8 to 14%. Another learned potential led DFT to a barrier over 0.1 eV lower in 2 of 27 (by 4 to 5%), and to such a deeper minimum in 1 of 28 (by 7% of its binding). Cells about twice as large moved 10 barriers by 0.05 eV on average (1.5% of their mean, but 45% of the smallest), and their binding energies by up to 7%, though the cases that depend most on the k-mesh weren't among them. In 4 cases VASP, on the same structures, differed by up to 0.02 eV in the barrier (at most 8%) and up to 0.13 eV in the binding energy (29% of that one).", "definitions": "A minimum counts if the guest has pulled none of the sheet's atoms from its place and lies within 3.4 Å of the defect's axis, or else only where no other was found. A landing is the lowest such one that an atom dropped from that side relaxed into, which can lie within the sheet, or at which the proposed paths stopped at over 2.3 Å from the middle on that side, if the way from there has the same top. A barrier is the path's top over that landing, so it leaves out the energy to get away again afterwards. The binding energy is the free atom's and the empty sheet's, less that of the deepest minimum that counts, which needn't lie on the path. A height is over the sheet's middle plane, as that lies about the atom. The solid metal is hcp Cd.", "doubts": ["Some of these results are doubtful; see the notes after them."], "empty_sheet": {"cell": "Mo21Te40", "unstrained_lattice_constant_A": 3.54, "faces_are_alike": true, "widest_straight_channel_radius_to_the_nuclei_A": 1.87, "cell_moment_muB": {"r²SCAN+rVV10": 0.0, "HSE06+rVV10": 0.0, "rev-vdW-DF2": 0.0, "RPBE": 0.0}, "highest_filled_and_lowest_empty_level_from_the_upper_vacuum_eV": {"r²SCAN+rVV10": [-5.1, -4.03], "HSE06+rVV10": [-5.35, -3.89]}, "about": "This is the lowest form that was found from starts near the plain cut. One whose atoms have hopped to other sites could be lower.", "largest_move_as_the_opening_relaxed_A": 0.45}, "free_atom_moment_muB": {"r²SCAN+rVV10": 0.0, "HSE06+rVV10": 0.0, "rev-vdW-DF2": 0.0, "RPBE": 0.0}, "outcome": "A trap lies on the path, out of which the atom has to climb about 1.0 eV in r²SCAN+rVV10, more than the barrier from above. In its deepest minimum the guest has taken the site of one Mo, which it has pushed 2.1 Å away. That minimum still counts, as that atom keeps at least half of its bonds.", "energies": {"barrier_from_above_eV": {"r²SCAN+rVV10": 0.65, "HSE06+rVV10": 0.4, "rev-vdW-DF2": 0.8, "RPBE": 0.85}, "binding_energy_eV": {"r²SCAN+rVV10": 0.83, "HSE06+rVV10": 1.56, "rev-vdW-DF2": 0.13, "RPBE": -0.61}, "top_over_the_free_atom_eV": {"r²SCAN+rVV10": 0.06, "HSE06+rVV10": -0.39, "rev-vdW-DF2": 0.71, "RPBE": 1.34}, "top_over_the_deepest_minimum_eV": {"r²SCAN+rVV10": 0.88, "HSE06+rVV10": 1.16, "rev-vdW-DF2": 0.84, "RPBE": 0.73}, "deepest_minimum_over_the_solid_metal_eV": {"r²SCAN+rVV10": 0.5}, "top_over_the_solid_metal_eV": {"r²SCAN+rVV10": 1.38}, "deepest_minimum_over_an_adatom_on_the_perfect_sheet_eV": {"r²SCAN+rVV10": -0.58, "HSE06+rVV10": -1.28, "rev-vdW-DF2": 0.03, "RPBE": 0.47}, "top_over_an_adatom_on_the_perfect_sheet_eV": {"r²SCAN+rVV10": 0.3, "HSE06+rVV10": -0.11, "rev-vdW-DF2": 0.87, "RPBE": 1.2}}, "agreement": {"barrier_from_above": "The 4 functionals span 0.45 eV (69% of r²SCAN+rVV10's value), and agree on the sign.", "binding_energy": "The 4 functionals span 2.17 eV (261% of r²SCAN+rVV10's value), and differ in sign.", "top_over_the_free_atom": "The 4 functionals span 1.73 eV, and differ in sign."}, "landing_from_above": {"height_A": 2.54, "nearest_neighbours_A": {"Mo": [2.98, 3.06, 3.06]}, "guest_hirshfeld_moment_muB": 0.55, "guest_bader_charge_e": 0.19, "largest_move_of_a_sheet_atom_A": 0.17, "cell_moment_muB": {"r²SCAN+rVV10": 2.0, "HSE06+rVV10": 2.0, "rev-vdW-DF2": 2.0, "RPBE": 2.0}, "highest_filled_and_lowest_empty_level_from_the_upper_vacuum_eV": {"r²SCAN+rVV10": [-4.74, -4.09], "HSE06+rVV10": [-4.88, -3.97]}}, "deepest_minimum": {"height_A": -0.58, "nearest_neighbours_A": {"Mo": [2.77, 2.78, 2.81]}, "guest_hirshfeld_moment_muB": 0.0, "guest_bader_charge_e": 0.19, "sheet_bonds_opened": ["Mo–Mo from 2.76 to 5.30 Å", "Mo–Mo from 2.76 to 5.30 Å"], "sheet_bonds_made": ["Mo–Mo from 3.86 to 2.60 Å", "Mo–Mo from 3.86 to 2.61 Å", "Mo–Te from 4.87 to 2.87 Å", "Mo–Te from 4.87 to 2.86 Å"], "largest_move_of_a_sheet_atom_A": 2.11, "cell_moment_muB": {"r²SCAN+rVV10": 0.0, "HSE06+rVV10": 0.0, "rev-vdW-DF2": 0.0, "RPBE": 0.0}, "highest_filled_and_lowest_empty_level_from_the_upper_vacuum_eV": {"r²SCAN+rVV10": [-4.96, -4.46], "HSE06+rVV10": [-5.32, -4.47]}}, "top_of_the_path": {"height_A": -1.33, "nearest_neighbours_A": {"Mo": [2.76, 2.78, 2.78]}, "guest_hirshfeld_moment_muB": 0.06, "guest_bader_charge_e": 0.17, "sheet_bonds_opened": ["Mo–Mo from 2.76 to 4.67 Å", "Mo–Mo from 2.76 to 4.67 Å"], "sheet_bonds_made": ["Mo–Mo from 3.86 to 2.82 Å", "Mo–Mo from 3.86 to 2.84 Å"], "largest_move_of_a_sheet_atom_A": 1.53, "cell_moment_muB": {"r²SCAN+rVV10": 2.0, "HSE06+rVV10": 2.0, "rev-vdW-DF2": 2.0, "RPBE": 2.0}, "highest_filled_and_lowest_empty_level_from_the_upper_vacuum_eV": {"r²SCAN+rVV10": [-4.93, -4.43], "HSE06+rVV10": [-5.19, -4.45]}, "energy_of_bending_the_sheet_alone_eV": 2.41}, "path": {"about": "From above to below, in r²SCAN+rVV10, without the finer mesh. Energies count from the landing from above, and the images' include the smearing's entropy.", "steps": [{"minimum_eV": 0.0, "height_A": 2.54, "nearest_neighbours_A": {"Mo": [2.98, 3.06, 3.06]}}, {"hop": "climbed", "top_eV": 0.54, "images_height_A": [2.54, 2.18, 2.04, 1.69, 1.33, 0.97, 0.21, -0.58], "images_eV": [0.0, 0.1, 0.22, 0.4, 0.54, -0.3, -0.39, -0.42], "images_cell_moment_muB": [2.0, 0.0, 2.0, 2.0, 2.0, 0.0, 0.0, 0.0]}, {"minimum_eV": -0.42, "height_A": -0.58, "nearest_neighbours_A": {"Mo": [2.77, 2.78, 2.81]}}, {"hop": "climbed", "top_eV": 0.54, "images_height_A": [-0.58, -1.13, -1.33, -1.77, -2.1, -2.54], "images_eV": [-0.42, -0.12, 0.54, 0.35, 0.16, 0.0], "images_cell_moment_muB": [0.0, 0.0, 2.0, 2.0, 0.0, 2.0]}, {"minimum_eV": 0.0, "height_A": -2.54, "nearest_neighbours_A": {"Mo": [2.98, 3.06, 3.06]}}], "crosses_this_far_from_the_axis_A": 1.0}, "structures": {"about": "Cartesian positions in Å, from r²SCAN+rVV10, of the guest and of 24 of the sheet's atoms about its way.", "cell": [[15.928, 3.065, 0.0], [-10.619, 12.261, 0.0], [0.0, 0.0, 18.0]], "empty": ["Mo -1.38 0.81 0.00", "Mo -3.51 4.02 0.00", "Te -1.70 2.90 1.77", "Te -1.70 2.90 -1.77", "Mo 3.48 -2.01 0.00", "Mo 1.39 0.79 0.00", "Te 3.36 0.02 1.77", "Te 3.36 0.02 -1.77", "Mo 0.00 4.02 0.00", "Te 1.70 2.88 1.77", "Te 1.70 2.88 -1.77", "Mo 5.24 1.03 0.00", "Mo 3.51 4.01 0.00", "Mo -1.73 -5.05 0.00", "Mo -3.48 -2.01 0.00", "Te -1.66 -2.92 1.77", "Te -1.66 -2.92 -1.77", "Mo -5.23 1.04 0.00", "Te -3.35 0.03 1.77", "Te -3.35 0.03 -1.77", "Mo 1.72 -5.05 0.00", "Mo -0.01 -1.60 0.00", "Te 1.65 -2.91 1.77", "Te 1.65 -2.91 -1.77"], "landing_from_above": ["Cd 0.04 -0.02 2.56", "Mo -1.36 0.78 0.04", "Mo -3.50 4.02 0.00", "Te -1.69 2.93 1.78", "Te -1.67 2.89 -1.75", "Mo 3.50 -2.02 0.01", "Mo 1.43 0.95 0.01", "Te 3.38 0.04 1.75", "Te 3.36 0.03 -1.75", "Mo 0.02 4.06 0.01", "Te 1.74 2.98 1.79", "Te 1.73 2.97 -1.78", "Mo 5.25 1.05 -0.01", "Mo 3.54 4.05 -0.01", "Mo -1.75 -5.08 0.00", "Mo -3.51 -2.05 0.01", "Te -1.73 -3.00 1.80", "Te -1.72 -2.98 -1.79", "Mo -5.22 1.03 0.00", "Te -3.38 0.00 1.78", "Te -3.33 0.01 -1.75", "Mo 1.71 -5.07 -0.01", "Mo -0.14 -1.70 0.01", "Te 1.65 -2.94 1.75", "Te 1.64 -2.92 -1.74"], "deepest_minimum": ["Cd 0.82 0.50 -0.60", "Mo -1.89 0.38 -0.02", "Mo -3.47 3.93 0.01", "Te -1.60 2.68 1.66", "Te -1.64 2.72 -1.70", "Mo 3.69 -2.16 -0.01", "Mo 3.20 1.87 -0.01", "Te 3.59 -0.10 1.79", "Te 3.63 -0.12 -1.83", "Mo 0.01 4.26 -0.01", "Te 1.74 3.20 1.81", "Te 1.75 3.24 -1.85", "Mo 5.54 0.74 0.00", "Mo 3.45 4.47 0.01", "Mo -1.80 -5.03 0.00", "Mo -3.65 -2.10 0.00", "Te -1.91 -3.02 1.90", "Te -1.92 -3.03 -1.91", "Mo -5.32 0.95 0.01", "Te -3.61 -0.13 1.90", "Te -3.63 -0.12 -1.90", "Mo 1.73 -4.97 0.00", "Mo -0.60 -1.81 -0.01", "Te 1.53 -2.74 1.67", "Te 1.54 -2.79 -1.70"], "top_of_the_path": ["Cd 0.62 0.36 -1.35", "Mo -1.83 0.47 -0.04", "Mo -3.48 3.97 0.00", "Te -1.65 2.72 1.68", "Te -1.68 2.77 -1.73", "Mo 3.51 -1.92 0.00", "Mo 2.71 1.57 0.00", "Te 3.63 -0.05 1.94", "Te 3.69 -0.07 -1.97", "Mo 0.10 4.00 0.00", "Te 1.79 3.18 1.94", "Te 1.81 3.24 -1.96", "Mo 5.42 0.79 0.00", "Mo 3.42 4.32 0.01", "Mo -1.82 -5.03 0.00", "Mo -3.60 -2.08 -0.01", "Te -1.87 -3.00 1.88", "Te -1.89 -3.04 -1.90", "Mo -5.29 0.96 0.00", "Te -3.56 -0.11 1.87", "Te -3.60 -0.10 -1.88", "Mo 1.73 -4.98 0.00", "Mo -0.51 -1.81 -0.03", "Te 1.54 -2.78 1.69", "Te 1.56 -2.84 -1.73"]}, "notes_on_the_results": {"doubts": ["The finer k-mesh moved r²SCAN+rVV10's barrier from 0.53 to 0.65 eV, so it probably depends on the cell's size too."]}, "run_times": ["relaxation with r²SCAN+rVV10 in our DFT code (3 atoms): 9 s on 8 vCPUs (AMD EPYC).", "starting structures, relaxed by the learned potential PET-MAD-S 1.6 (61 atoms): 36 s on 4 vCPUs (AMD EPYC).", "r²SCAN+rVV10 relaxations in our DFT code, with searches for lower electronic states, 19 runs (61 to 62 atoms): 117 to 742 s each on 16 vCPUs (AMD EPYC, AMD EPYC 9755, Intel Xeon).", "a search for resting places and paths, by the learned potential PET-MAD-S 1.6 (62 atoms): 559 s on 8 vCPUs (Intel Xeon).", "r²SCAN+rVV10 climbing elastic band in our DFT code, with a search for lower electronic states at its top, 2 runs (62 atoms): 2,813 to 5,352 s each on 16 vCPUs (Intel Xeon).", "single points in our DFT code, with searches for lower electronic states, by r²SCAN+rVV10, rev-vdW-DF2, RPBE, 5 runs (1 to 62 atoms): 18 to 3,024 s each on 16 vCPUs (AMD EPYC, AMD EPYC 9755).", "HSE06+rVV10 single point in our DFT code, started from r²SCAN+rVV10's, with searches for lower electronic states, 3 runs (62 atoms): 84 to 122 s each on one H100.", "single points in our DFT code, with searches for lower electronic states, by r²SCAN+rVV10 (61 atoms): 731 s on 16 vCPUs (Intel Xeon).", "HSE06+rVV10 single point in our DFT code, started from r²SCAN+rVV10's, with searches for lower electronic states, 2 runs (1 to 61 atoms): 13 to 58 s each on one H200.", "r²SCAN+rVV10 relaxation of the solid metal in our DFT code (2 atoms): 8 s on 8 vCPUs (AMD EPYC)."]}